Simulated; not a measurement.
{"material": "amorphous Al₄₇Si₂₉P₁₅Li₉ oxide", "family": "silicate glasses and oxynitrides", "design": {"base": "Al", "second": "P", "second_percent": 15, "third": "Si", "third_percent": 29, "fourth": "Li", "fourth_percent": 9, "nitrogen": 0}, "nominal_atomic_percent": {"Al": 17.38, "Li": 3.33, "O": 63.03, "P": 5.55, "Si": 10.72}, "method": "One cell of this glass, which learned potentials quenched from the melt and DFT then relaxed. One cell's values scatter about the glass's. Springs kept the hot anions from pairing. So fast a quench leaves more disorder than a real glass has, and the composition may really crystallise or unmix. VASP then calculated the cells in r²SCAN+rVV10 at one k-point, without spin. A cell counts as relaxed if no force is over 0.15 eV/Å. A learned potential proposes how the ions follow a strain or a field, and directions in which it slides are pinned. That can leave one cell's modulus a fifth too high. The moduli are Voigt's averages, an upper bound. Neighbours are counted within 1.32 times the cation's usual distance to its three nearest anions, and their means are over the cations. The mean bond length averages each kind of bond's median. The formation energy is from the elements' crystals and molecules, whose runs had their own cutoff and k-meshes, with no correction. The electrons' responses are plain r²SCAN's. The spectrum is of independent electrons on a finer mesh, with the empty bands raised by HSE06's shift. Tauc's line is fitted where α is 30,000 to 200,000 per cm, and no gap is given where it ends well below the cells' lowest transitions. The index is at 633 nm, from ε∞ in a finite field, with that spectrum's dispersion.", "check_against_measurements": {"summary": "Against measurements on dense films and bulk glasses of oxides and oxynitrides, this method's mean error, and its root-mean-square error in a change, were: density 1% low and 5% (45 cases); Young's modulus 18% low and 21% (29 cases); index 1% high and 3% (34 cases); dielectric constant κ 3% low and 37% (76 cases); Tauc gap 13% low and 23% (31 cases, and 1 with no value). Over amorphous materials of all sorts, they were 1% high and 2% for 50 bond lengths, and 1% high and 13% for 53 coordination numbers. No formation energy or thermal conductivity was compared.", "properties": {"density": {"bar": "met", "least_change_taken_as_resolved": "12%"}, "Young's modulus": {"bar": "missed, with an error in a change of 21% (23% among films), against a bar of 11% and 64% for predicting no change", "least_change_taken_as_resolved": "26%"}, "refractive index": {"bar": "missed, with an error in a change of 4.1% among films, against a bar of 3.5% and 19% for predicting no change", "least_change_taken_as_resolved": "7%"}, "dielectric constant κ": {"bar": "missed, with an error in a change of 37% (45% among films), against a bar of 15% and 90% for predicting no change", "least_change_taken_as_resolved": "45%"}, "Tauc gap": {"bar": "missed, with an error in a change of 23%, against a bar of 9% and 39% for predicting no change", "least_change_taken_as_resolved": "26%"}, "mean bond length": {"bar": "missed, with an error in a change of 2.7% among films, against a bar of 2% and 22% for predicting no change", "least_change_taken_as_resolved": "4%"}, "mean coordination number": {"bar": "missed, with an error in a change of 13% (15% among films), against a bar of 10% and 69% for predicting no change", "least_change_taken_as_resolved": "17%"}}}, "atoms_in_the_cell": {"Al": 17, "Li": 4, "O": 62, "P": 5, "Si": 11}, "density_g_per_cm3": 2.691, "youngs_modulus_gpa": 88.113, "mean_coordination": 4.27, "mean_bond_length_angstrom": 1.756, "formation_energy_ev_per_atom": -2.947, "static_dielectric_constant": 6.381, "refractive_index": 1.571, "tauc_gap_ev": 6.465, "bulk_modulus_gpa": 62.803, "shear_modulus_gpa": 34.795, "electronic_dielectric_constant": 2.439, "hse06_gap_between_levels_at_gamma_ev": 5.885, "failures": [], "structure_from_the_learned_potential": {"cubic_cell_side_angstrom": 10.613, "positions_angstrom": {"Al": [[7.811, 1.687, 10.12], [4.565, 0.423, 3.023], [6.798, 7.742, 0.894], [7.52, 5.48, 8.021], [4.468, 2.089, 7.309], [10.395, 9.899, 4.263], [7.991, 4.399, 4.916], [2.832, 10.442, 0.365], [7.957, 9.544, 5.938], [7.978, 1.587, 4.24], [1.109, 9.291, 7.067], [1.995, 7.473, 3.251], [2.501, 0.454, 5.681], [5.544, 10.219, 5.521], [3.975, 6.244, 1.143], [6.051, 6.815, 6.103], [0.26, 2.272, 3.846]], "Li": [[6.736, 2.747, 2.05], [8.687, 7.377, 3.654], [5.534, 10.228, 0.021], [0.592, 1.981, 9.022]], "O": [[6.876, 2.12, 8.649], [4.532, 5.822, 5.865], [7.938, 6.515, 0.535], [9.67, 10.28, 1.745], [4.018, 10.286, 1.594], [2.558, 3.492, 1.829], [5.538, 9.476, 3.639], [5.008, 0.305, 7.225], [1.603, 1.804, 4.959], [8.725, 10.206, 7.359], [6.428, 4.54, 9.195], [9.722, 0.953, 4.325], [7.394, 0.153, 0.265], [0.498, 2.959, 0.506], [4.033, 0.34, 4.772], [10.306, 6.57, 9.772], [9.751, 3.048, 2.794], [5.238, 7.502, 1.934], [7.238, 3.173, 3.944], [0.747, 3.871, 4.754], [1.078, 9.929, 5.444], [2.389, 1.541, 0.195], [7.223, 5.442, 6.141], [9.98, 5.105, 1.288], [9.348, 1.024, 9.367], [4.522, 2.917, 8.823], [1.346, 9.55, 0.465], [3.734, 4.197, 4.111], [3.644, 7.915, 3.896], [0.41, 7.855, 7.56], [6.373, 8.71, 6.149], [7.556, 8.822, 1.997], [10.114, 7.699, 1.461], [0.468, 10.57, 8.129], [7.428, 0.827, 2.715], [6.053, 7.094, 4.223], [1.067, 6.558, 4.379], [1.262, 1.495, 2.457], [0.512, 3.019, 7.324], [3.839, 10.407, 9.546], [6.019, 2.586, 0.219], [4.326, 8.308, 8.111], [10.43, 5.382, 6.49], [7.103, 0.435, 5.346], [2.76, 1.84, 6.92], [8.505, 2.919, 0.52], [8.462, 7.03, 7.96], [4.973, 3.286, 6.089], [4.734, 4.786, 1.786], [6.061, 8.351, 10.061], [2.693, 4.291, 6.327], [2.479, 6.761, 1.778], [8.944, 3.247, 5.882], [6.017, 6.598, 7.934], [4.309, 6.452, 10.078], [0.902, 9.029, 3.039], [9.522, 9.041, 9.376], [2.77, 9.844, 7.059], [9.069, 8.893, 4.781], [8.881, 4.322, 8.32], [4.702, 2.159, 2.729], [9.208, 5.535, 4.185]], "P": [[5.936, 3.13, 9.412], [1.694, 2.338, 1.274], [4.064, 4.43, 5.61], [9.616, 10.367, 8.577], [5.102, 7.98, 3.441]], "Si": [[1.665, 2.998, 6.132], [4.042, 3.612, 2.598], [0.223, 9.145, 1.515], [8.009, 10.335, 1.701], [4.027, 9.862, 8.076], [5.193, 7.351, 9.1], [9.825, 7.518, 8.566], [9.545, 6.459, 0.575], [9.778, 3.985, 7.066], [9.724, 3.532, 1.296], [0.072, 5.421, 4.88]]}}, "structure_relaxed_by_dft": {"cubic_cell_side_angstrom": 10.622, "positions_angstrom": {"Al": [[7.821, 1.683, 10.126], [4.568, 0.421, 3.028], [6.795, 7.757, 0.895], [7.526, 5.489, 8.029], [4.47, 2.095, 7.313], [10.404, 9.903, 4.272], [7.995, 4.394, 4.93], [2.835, 10.449, 0.366], [7.957, 9.546, 5.944], [7.985, 1.577, 4.241], [1.118, 9.295, 7.064], [1.998, 7.481, 3.257], [2.499, 0.46, 5.688], [5.547, 10.227, 5.524], [3.977, 6.255, 1.15], [6.059, 6.817, 6.104], [0.265, 2.273, 3.851]], "Li": [[6.753, 2.735, 2.052], [8.642, 7.391, 3.652], [5.534, 10.242, 0.025], [0.616, 1.956, 9.035]], "O": [[6.892, 2.126, 8.653], [4.543, 5.82, 5.866], [7.939, 6.537, 0.52], [9.678, 10.286, 1.732], [4.024, 10.291, 1.596], [2.565, 3.488, 1.829], [5.534, 9.479, 3.639], [5.011, 0.31, 7.227], [1.598, 1.804, 4.969], [8.728, 10.207, 7.361], [6.442, 4.542, 9.198], [9.733, 0.95, 4.321], [7.4, 0.149, 0.262], [0.504, 2.963, 0.516], [4.032, 0.335, 4.774], [10.32, 6.589, 9.785], [9.773, 3.056, 2.8], [5.24, 7.513, 1.939], [7.248, 3.165, 3.957], [0.746, 3.874, 4.76], [1.084, 9.938, 5.444], [2.382, 1.537, 0.201], [7.229, 5.442, 6.151], [9.97, 5.111, 1.278], [9.349, 1.015, 9.364], [4.539, 2.922, 8.828], [1.349, 9.555, 0.462], [3.74, 4.201, 4.114], [3.65, 7.913, 3.902], [0.411, 7.865, 7.566], [6.369, 8.713, 6.15], [7.558, 8.826, 2.008], [10.119, 7.707, 1.468], [0.462, 10.576, 8.12], [7.44, 0.825, 2.716], [6.059, 7.097, 4.223], [1.069, 6.561, 4.379], [1.267, 1.5, 2.464], [0.519, 3.029, 7.344], [3.837, 10.42, 9.553], [6.032, 2.592, 0.212], [4.323, 8.318, 8.117], [10.439, 5.39, 6.497], [7.109, 0.424, 5.341], [2.766, 1.847, 6.927], [8.52, 2.906, 0.522], [8.468, 7.039, 7.969], [4.968, 3.289, 6.091], [4.738, 4.797, 1.795], [6.068, 8.37, 10.064], [2.695, 4.297, 6.323], [2.482, 6.772, 1.783], [8.956, 3.253, 5.904], [6.026, 6.611, 7.938], [4.326, 6.464, 10.097], [0.904, 9.036, 3.044], [9.528, 9.053, 9.378], [2.772, 9.863, 7.068], [9.074, 8.902, 4.783], [8.892, 4.341, 8.339], [4.702, 2.156, 2.736], [9.206, 5.533, 4.194]], "P": [[5.951, 3.134, 9.416], [1.695, 2.339, 1.279], [4.064, 4.435, 5.61], [9.621, 10.374, 8.572], [5.105, 7.985, 3.446]], "Si": [[1.662, 3.004, 6.14], [4.049, 3.615, 2.6], [0.225, 9.15, 1.517], [8.018, 10.34, 1.699], [4.031, 9.874, 8.083], [5.2, 7.362, 9.105], [9.834, 7.529, 8.573], [9.547, 6.472, 0.575], [9.791, 3.994, 7.088], [9.733, 3.535, 1.299], [0.067, 5.426, 4.882]]}}, "run_times": ["melt and quench on the learned potential PET-MAD-S 1.6 (with VASP's single points, to correct its pressure), 6 runs (99 to 102 atoms): 6,305 to 7,341 s each on 4 vCPUs (AMD EPYC).", "r²SCAN+rVV10 relaxation in VASP, 6 runs (99 to 102 atoms): 190 to 587 s each on 16 vCPUs (AMD EPYC, Intel Xeon).", "r²SCAN response to a field in VASP, 4 runs (99 to 102 atoms): 550 to 1,337 s each on 16 vCPUs (AMD EPYC, Intel Xeon).", "r²SCAN+rVV10 force constants in VASP, 4 runs (99 to 102 atoms): 336 to 661 s each on 16 vCPUs (AMD EPYC, Intel Xeon).", "r²SCAN+rVV10 elastic constants in VASP, 6 runs (99 to 102 atoms): 621 to 1,635 s each on 16 vCPUs (AMD EPYC).", "HSE06 levels in VASP, 4 runs (99 to 102 atoms): 88 to 103 s each on 16 vCPUs (AMD EPYC, Intel Xeon).", "r²SCAN optical spectrum in VASP, 4 runs (99 to 102 atoms): 363 to 835 s each on 16 vCPUs (AMD EPYC, Intel Xeon).", "r²SCAN response to a field in VASP (again, by damped steps, as the Born charges had missed their sum rule) (100 atoms): 1,890 s on 16 vCPUs (AMD EPYC)."]}